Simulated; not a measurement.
{"formula": "Au2CuGa", "space_group": "Amm2", "property": "optical response and colour of a metal", "method": {"name": "r²SCAN", "program": "dft", "known_error": "In our tests on 21 metals, its reflectance near 633 nm missed the measured one by 4 percentage points in the median, but by 19 to 28 in copper, TiN and AuAl₂, and in an earlier test by 38 in VN."}, "notes": ["The spectrum is that of independent particles, without local fields or spin–orbit coupling. The free electrons' damping isn't calculated, but taken as 0.1 eV. The transitions between bands are smeared by 0.1 eV, and their lifetimes, which would smooth peaks and dips, are left out.", "A reflectance is a flat surface's at normal incidence, and the colour is that of its mirror reflection in daylight. They and ε are means over polarisations. The film is free-standing and has that mean ε, and the sunlight is AM1.5G. The sphere is far smaller than the wavelength, and a value for a range is a mean over photon energy.", "r²SCAN puts the filled d bands of Au and Cu too high, so any transitions from them begin too low, in a true metal by some tenths of an eV.", "The lowest plasmon is taken as the first energy at which ε₁ rises through zero with an ε₂ under 2, or under 5 if that zero is sharp. The strongest peak of energy loss can lie far higher. Over 8 eV ε₁ often grazes zero, so the plasmon can be many eV wide, and another zero could have counted. Its energy hasn't been tested against measurement."], "values": {"unscreened_plasma_energy_of_free_electrons_eV": 7.61, "polarisation_of_plasmon_and_onset": "none, as they are those of the mean ε", "lowest_plasmon_eV": 11.82, "interband_onset_eV": null, "reflectance_percent": {"450 nm": 58, "550 nm": 69, "633 nm": 73, "650 nm": 74}, "permittivity_at_633_nm": {"ε1": -16, "ε2": 18}, "interband_ε2": {"0.5 eV": 50, "0.75 eV": 38, "1 eV": 25, "1.25 eV": 25, "1.5 eV": 30, "2 eV": 16, "3 eV": 11, "5 eV": 5.2}, "plasmonic_quality_−ε1/ε2_at_633_nm": 0.94, "colour_CIELAB": {"L*": 86, "a*": 0, "b*": 8, "C*": 8}, "sunlight_absorbed_by_an_opaque_piece_percent": 27, "daylight_through_a_10_nm_film_percent": 26, "width_of_hyperbolic_range_eV": 0.0, "absorption_of_a_small_sphere_in_water_um2_per_um3": {"400 to 700 nm": 17, "700 to 1350 nm": 3.3}, "mean_interband_ε2_from_800_to_2500_nm": 32}, "structure": {"cell": {"a": 3.093, "b": 6.796, "c": 5.89}, "sites": [["Au", "4d", 0, 0.2171, 0], ["Cu", "2b", 0.5, 0, 0.2921], ["Ga", "2b", 0.5, 0, 0.7181]], "relaxed_in": "r²SCAN", "starting_structure": "a calculated one from the Alexandria database"}, "ground_state": {"method": "r²SCAN", "program": "dft", "energy_above_hull_meV_per_atom": 46, "magnetic_order": "none"}, "notes_on_the_results": {"notes": ["With the transitions between bands, the lowest plasmon lies at 11.82 eV, where the mean ε₁ rises through zero and ε₂, with the free electrons' part, is 2.0.", "Up to 8 eV, the mean ε₂ of the transitions between bands has local peaks of 52 at 0.6 eV and 30 at 1.4 eV. It is already over 1 at 0.3 eV, the lowest energy that is looked at, so no onset is given. A clear window, in which it stays under 1 just above the plasmon, is looked for only where the plasmon lies under 5 eV.", "At 633 nm, depending on the polarisation, it reflects 73% along a, 76% along b and 71% along c, a contrast of 5 points.", "The absorption of a small sphere of it in water has no strong, clear peak between 0.5 and 5 eV, but rises to 89 μm² per μm³ by 5 eV. The sphere's plasmon needs ε₁ near −3.5 and a small ε₂."]}, "run_times": {"this_property": ["r²SCAN single point with independent-particle optics (4 atoms, 1,000 k-points, 56 bands, k·p interpolation between the k-points): 42 s on 4 vCPUs (AMD EPYC)."]}}